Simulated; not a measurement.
{"formula": "IrAl2", "space_group": "Cmcm", "property": "electric field gradients and quadrupole couplings", "method": {"name": "r²SCAN", "program": "dft", "known_error": "These runs use's own PAW data, which differ from the ground state's."}, "notes": ["The gradients are for atoms at rest. Vzz is the tensor's principal value of largest size. A coupling is the size of eQVzz/h, for the isotope's tabulated quadrupole moment Q (Stone, IAEA, INDC(NDS)-0833, 2021). A site's number counts its element's sites in the structure's order.", "Spin–orbit coupling is left out, which can move the gradients at and beside Ir. In our tests it moved some heavy elements' by next to nothing, and Bi's in Bi₂Se₃ by over half."], "caution": "Some of these results are doubtful; see the notes after them.", "values": {"sites": {"Ir1": {"Vzz_1e21_V_per_m2": -9.76, "asymmetry": 0.85, "Vzz_axis": "along c (towards a neighbouring Al)", "isotope": "191Ir", "quadrupole_coupling_size_MHz": 193, "highest_NQR_line_MHz": 107}, "Ir2": {"Vzz_1e21_V_per_m2": -24.1, "asymmetry": 0.55, "Vzz_axis": "at 52° to its shortest bond (to Al)", "isotope": "191Ir", "quadrupole_coupling_size_MHz": 476, "highest_NQR_line_MHz": 250}, "Al1": {"Vzz_1e21_V_per_m2": 3.43, "asymmetry": 0.81, "isotope": "27Al", "quadrupole_coupling_size_MHz": 12.2, "highest_NQR_line_MHz": 3.31}, "Al2": {"Vzz_1e21_V_per_m2": -3.75, "asymmetry": 0.89, "isotope": "27Al", "quadrupole_coupling_size_MHz": 13.3, "highest_NQR_line_MHz": 3.58}, "Al3": {"Vzz_1e21_V_per_m2": 3.0, "asymmetry": 0.29, "isotope": "27Al", "quadrupole_coupling_size_MHz": 10.7, "highest_NQR_line_MHz": 3.14}, "Al4": {"Vzz_1e21_V_per_m2": -1.59, "asymmetry": 0.97, "isotope": "27Al", "quadrupole_coupling_size_MHz": 5.63, "highest_NQR_line_MHz": 1.5}}}, "structure": {"cell": {"a": 3.926, "b": 12.952, "c": 10.687}, "sites": [["Ir", "4c", 0, 0.1453, 0.25], ["Ir", "8f", 0, 0.3589, 0.1215], ["Al", "4c", 0, 0.761, 0.25], ["Al", "4c", 0, 0.957, 0.25], ["Al", "8f", 0, 0.1793, 0.0149], ["Al", "8f", 0, 0.441, 0.6075]], "relaxed_in": "r²SCAN", "starting_structure": "a guess, made by putting other elements into another crystal's structure, and relaxing or resizing it with learned potentials"}, "ground_state": {"method": "r²SCAN", "program": "dft", "energy_above_hull_meV_per_atom": 0, "magnetic_order": "none"}, "notes_on_the_results": {"notes": ["By Löwdin's projections in the DFT code, Ir1's d orbitals hold 8.20 electrons, and dxy + dx²−y² − (dxz + dyz)/2 − dz² is +0.06, with z along the axis of Vzz; Ir2's d orbitals hold 8.17 electrons, and dxy + dx²−y² − (dxz + dyz)/2 − dz² is +0.06, with z along the axis of Vzz. These counts move charge from anions to cations, so they compare only between sites with like neighbours, and to about 0.03 electron. A positive imbalance makes Vzz more positive, but uneven p orbitals, which aren't counted, often outweigh it.", "The gradient at Ir1 and Ir2 is less sure than the known error says.", "At Al1, Al2, Al3 and Al4, a coarser mesh of k-points may change the gradient by up to a quarter, or by 0.04 × 10²¹ V/m² where it is small.", "Where the asymmetry is near 1, Vzz's sign and axis say little."]}, "run_times": {"this_property": ["r²SCAN single point with electric field gradients (18 atoms, 800 k-points): 66 s on 4 vCPUs (Intel Xeon).", "r²SCAN single point with electric field gradients on a coarser k-mesh as a check (18 atoms, 432 k-points): 80 s on 4 vCPUs (Intel Xeon).", "r²SCAN single point (18 atoms, 432 k-points): 12 s on 16 vCPUs (AMD EPYC).", "Together these used 13 vCPU-minutes."]}}